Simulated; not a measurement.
{"formula": "CuInSe2", "space_group": "I-42d", "property": "point defect", "of": {"defect": "Mg on In's site"}, "method": {"name": "HSE06 supercell at one k-point, with the atoms relaxed from where r²SCAN left them after a search in PBEsol, and corrected for its size, with r²SCAN's changes of energy in a larger supercell of 128 atoms", "program": "VASP 6.6.1, with our DFT code for the band gap and the permittivities, our DFT code for the step to the valence-band top and the gap's change on relaxing, and pydefect 0.10.1 for the correction", "known_error": "Only two deep acceptors' levels were checked, which were 0.06 and 0.13 eV deeper than measured; those tests had no larger supercell, no relaxation in the hybrid and no host whose gap r²SCAN closes. Any check of this hybrid's levels against measurement, here or in the notes, used r²SCAN's step from the supercell's highest filled level to the valence-band top. None was repeated with the hybrid's own step, which is used here. That step is calculated in our DFT code, and is taken to be the same in VASP."}, "notes": ["A shallow level's depth isn't the hybrid's own, since the model takes its mass and permittivity from the study in r²SCAN.", "The remaining notes are on the crystal's structure and ground state.", "r²SCAN puts Cu's and Ag's filled d levels too high, so such a compound's gap is typically 0.6 to 1.1 eV too narrow, and can close."], "caution": "Some of these results are doubtful; see the notes after them.", "structure": {"cell": {"a": 5.803, "c": 11.67}, "sites": [["Cu", "4a", 0, 0, 0], ["In", "4b", 0, 0, 0.5], ["Se", "8d", 0.2205, 0.25, 0.125]], "relaxed_in": "r²SCAN", "starting_structure": "a measured one from the Crystallography Open Database"}, "values": {"host_band_gap_eV": 0.85, "stable_charges": [0, -1], "transition_levels": [{"charges": "0/-1", "above_valence_band_eV": 0.03, "below_conduction_band_eV": 0.82, "kind": "shallow acceptor"}]}, "ground_state": {"method": "r²SCAN", "program": "our DFT code", "energy_above_hull_meV_per_atom": 0, "magnetic_order": "none"}, "notes_on_the_results": {"notes": ["Charges from +1 to −1 were calculated, in a supercell of 48 atoms whose images lie 10.9 Å apart. There, at one mean-value k-point, away from Γ, VASP relaxed seven defect structures with PBEsol, and then, with r²SCAN, the best at each charge that the defect held. A relaxation stops, often at its first step in the second functional, once it is predicted to gain under 4 meV more in the first or 8 meV in the second, and that gain is counted. One that runs out of steps may have up to 50 meV left. The size correction (after Kumagai and Oba) uses a static permittivity of 14.3 to 14.7 by axis, from our DFT code's perturbation theory with r²SCAN. That functional gives this crystal next to no gap, so the permittivity is a rough one, from a coarse k-mesh that avoids the points of high symmetry.", "VASP then relaxed the perfect cell and two of the defect's structures in HSE06, on the same lattice. The perfect cell's atoms moved by up to 0.03 Å, which gained 0.12 eV, and the defect's structures were given the same moves beforehand. The valence-band top is the perfect cell's highest level, moved by HSE06's own step from its k-point to the true top. The gap of 0.85 eV is HSE06's by our DFT code on r²SCAN's structure, plus the 0.10 eV by which relaxing widened it in the crystal's own cell. The step from the perfect cell's highest filled level to the valence-band top is 0.33 eV, by two HSE06 runs in our DFT code: the relaxed perfect supercell at its one k-point, and the crystal's own cell on a k-mesh, with its atoms given that part of the supercell's moves which keeps the crystal's symmetry. Having only one k-point shifts that level, usually downwards through the exact exchange, and counting the step from it cancels that error.", "With r²SCAN, VASP also relaxed the states that are stable or nearly so in a larger supercell, of 128 atoms whose images lie 16.4 Å apart, and corrected them likewise. That changed their energies by 0.00 eV at −1. HSE06 wasn't run in that cell, and its energies at those charges are given the same changes.", "As the Fermi level rises through the gap, the defect's charge goes from 0 to −1. (0/−1) is shallow: no deeper state of its hole was found, and a hydrogen-like model with a calculated band mass of 0.48 free-electron masses binds it by roughly 0.031 eV. No positive state was found to be stable in the gap.", "Counting from the valence-band top, the study from r²SCAN's energies, in HSE06's gap of 0.75 eV on r²SCAN's structure, has (0/−1) shallow, about 0.031 eV from the valence-band top by a hydrogen-like model.", "At a charge of −1, it has 4 Se at 2.56 Å, where In had 4 Se at 2.60 Å.", "The defect's own relaxation in HSE06 gained 0.01 eV at 0 and 0.01 eV at −1.", "With so narrow a gap in r²SCAN the bands are far from parabolic, so the band mass is rough, and so is a shallow level's depth. Only the nearest neighbours are listed, so longer bonds may be left out."]}, "run_times": {"this_property": ["Our DFT code, r²SCAN single point (8 atoms, 75 k-points): 8 s on 4 vCPUs (AMD EPYC).", "Our DFT code, HSE06 single point with band energies, 2 runs (8 atoms, 75 k-points): 48 s (bands at 1 k-point) and 62 s (bands at 3 k-points) on 16 vCPUs (AMD EPYC).", "Our DFT code, HSE06 single point (8 atoms, 75 k-points): 34 s on 16 vCPUs (AMD EPYC).", "Our DFT code, r²SCAN single point with band energies (8 atoms, 5×5×5 k-mesh, bands at 4 k-points): 9 s on 4 vCPUs (AMD EPYC).", "Our DFT code, r²SCAN DFPT permittivity and Born charges with their ground state (8 atoms, 75 k-points): 13 min on 4 vCPUs (AMD EPYC).", "Our DFT code, r²SCAN DFPT Γ-point phonons with their ground state (8 atoms, 75 k-points): 11 min on 16 vCPUs (AMD EPYC).", "pydefect, finite-size charge corrections, 8 runs: 2 to 3 s each on 4 vCPUs, summing to 17 s.", "Our DFT code, HSE06 single point of the perfect supercell for the step to the valence-band top (48 atoms, 1 k-point): 26 s on 16 vCPUs (Intel Xeon).", "Our DFT code, HSE06 single point with band edges, on the relaxed atoms, for the step to the valence-band top (8 atoms, 125 k-points): 27 s on 16 vCPUs (Intel Xeon).", "Our DFT code, HSE06 single point with band edges for the step to the valence-band top (8 atoms, 125 k-points): 15 s on 16 vCPUs (Intel Xeon).", "Its runs, timed or not, include those on the perfect crystal, and the semilocal search for the defect's structures."]}}